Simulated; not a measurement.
{"formula": "MgAgGa", "space_group": "Pmma", "property": "Bader charges", "method": {"name": "r²SCAN, with Bader's analysis of the density", "program": "our DFT code", "known_error": "In our tests on over 100 crystals, our DFT code's and VASP's mean charges of an element differed by 0.01 e in the median, and by about 0.3 e at most, in perchlorates, where our DFT code's match a calculation with all the electrons."}, "notes": ["A Bader charge is not an oxidation state: in a salt it's usually smaller, and in an alloy it also counts how the atoms share the space.", "Our own script averages the atoms' charges, and gives any maximum of the density on a bond between two like atoms of a non-metal or metalloid to those atoms.", "Electrons between the atoms, as in an electride, count as an atom's unless the density has a maximum there."], "structure": {"cell": {"a": 4.66, "b": 3.002, "c": 7.768}, "sites": [["Mg", "2e", 0.25, 0, 0.2349], ["Ag", "2f", 0.25, 0.5, 0.905], ["Ga", "2f", 0.25, 0.5, 0.5733]], "relaxed_in": "r²SCAN", "starting_structure": "a calculated one from the Alexandria database"}, "values": {"mean_charges_e": {"Mg": 1.56, "Ag": -0.99, "Ga": -0.57}, "mean_basin_volumes_Å3": {"Mg": 6.6, "Ag": 25.0, "Ga": 22.7}}, "ground_state": {"method": "r²SCAN", "program": "our DFT code", "energy_above_hull_meV_per_atom": 35, "magnetic_order": "none"}, "notes_on_the_results": {"notes": ["The remaining notes are on the crystal's structure and ground state.", "The crystal lies 35 meV per atom above another structure of this formula, one built by analogy with a form of MgAuGa, in space group P-62m."]}, "run_times": {"this_property": ["Our DFT code, r²SCAN single point with Bader charges (6 atoms, 800 k-points): 31 s on 4 vCPUs (Intel Xeon)."]}}